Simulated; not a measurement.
{"series": "Crystals in I4/mmm with 2 Cu, 1 Sr and 2 X in the primitive cell: Hall coefficients", "what_changes": "the element X, and at times its site or the structure's type", "about": "These values are gathered from the members' own records, and the series may have further members that aren't given here. A pair of members is compared in the methods that have both. The methods disagree on it if two put it in opposite orders, each by more than any stated margin, and it's otherwise too close to tell if one is within that margin. Signs are counted likewise. A percentage is null where the mean size is within the margin. Agreement between methods doesn't show that they're right.", "quantities": [{"quantity": "the mean weak-field Hall coefficient at 295 K, for equal mean free paths, in 1e-10 m³/C", "methods_and_checks": ["Plane-wave PAW DFT, on perfect crystals at zero pressure, some of which may really be disordered, or stable only at another pressure or temperature. The main method is r²SCAN. Every method takes the main one's 0 K lattice. The transport is semiclassical, and the scattering isn't calculated: all states are assumed to have equal paths. The mean is a third of the Hall tensor's trace, and is negative for electrons. Our Hall coefficients missed their lab check, which was fixed beforehand for equal paths. In 15 nonmagnetic compounds at room temperature, two of them silicides and none an aluminide, the main method's differed from the measured ones by a median 59%, with one sign wrong, and 5 of 14 elements' signs were wrong too. For equal times the compounds' differed by 57%, with no sign wrong. With the phonons' own scattering they differed by 39%, with no sign wrong, in the 14 that gave a value. Most of the measurements are of films or were read off figures, and three doubtful ones were left out. Other studies of three of our worst misses, which we looked for only afterwards, differ from those used by up to tenfold and lie nearer to ours, so these figures may overstate our errors up to twofold."], "members": [{"member": "SrCu2Si2 (I4/mmm)", "note": "In HSE06 the program warned of a possible lower state, with a gap or unpaired spins, though true metals can get that warning too. None was searched for. In r²SCAN its bands' parts of the mean Hall coefficient for equal paths nearly cancel, so unequal scattering could change even its sign.", "r²SCAN": 0.336, "PBEsol": 0.355, "LAK": 0.338, "HSE06": 0.313, "r²SCAN with spin–orbit coupling": 0.339}, {"member": "SrCu2Ge2 (I4/mmm)", "note": "In HSE06 the program warned of a possible lower state, with a gap or unpaired spins, though true metals can get that warning too. None was searched for. In r²SCAN its bands' parts of the mean Hall coefficient for equal paths nearly cancel, so unequal scattering could change even its sign.", "r²SCAN": 0.631, "PBEsol": 0.724, "LAK": 0.648, "HSE06": 0.491, "r²SCAN with spin–orbit coupling": 0.63}, {"member": "SrCu2As2 (I4/mmm)", "r²SCAN": 3.78, "PBEsol": 1.98, "LAK": 4.13, "HSE06": 5.51, "r²SCAN with spin–orbit coupling": 3.72}], "agreement": {"margin": 0.05, "all methods": {"on_each_member's_sign": {"agree": 3, "disagree": 0}, "on_each_pair's_order": {"agree": 3, "disagree": 0}}, "PBEsol against r²SCAN": {"on_each_member's_sign": {"agree": 3, "disagree": 0}, "on_each_pair's_order": {"agree": 3, "disagree": 0}, "mean_difference": -0.563, "mean_absolute_difference_as_percent_of_the_mean_size": 40.3, "mean_absolute_difference_in_changes_between_members_as_percent_of_their_mean_size": 55.0}, "LAK against r²SCAN": {"on_each_member's_sign": {"agree": 3, "disagree": 0}, "on_each_pair's_order": {"agree": 3, "disagree": 0}, "mean_difference": 0.123, "mean_absolute_difference_as_percent_of_the_mean_size": 7.8, "mean_absolute_difference_in_changes_between_members_as_percent_of_their_mean_size": 10.1}, "HSE06 against r²SCAN": {"on_each_member's_sign": {"agree": 3, "disagree": 0}, "on_each_pair's_order": {"agree": 3, "disagree": 0}, "mean_difference": 0.522, "mean_absolute_difference_as_percent_of_the_mean_size": 39.9, "mean_absolute_difference_in_changes_between_members_as_percent_of_their_mean_size": 54.3}, "r²SCAN with spin–orbit coupling against r²SCAN": {"on_each_member's_sign": {"agree": 3, "disagree": 0}, "on_each_pair's_order": {"agree": 3, "disagree": 0}, "mean_difference": -0.0193, "mean_absolute_difference_as_percent_of_the_mean_size": 1.3, "mean_absolute_difference_in_changes_between_members_as_percent_of_their_mean_size": 1.8}}}, {"quantity": "the mean weak-field Hall coefficient at 295 K, for equal relaxation times, in 1e-10 m³/C", "methods_and_checks": ["Plane-wave PAW DFT, on perfect crystals at zero pressure, some of which may really be disordered, or stable only at another pressure or temperature. The main method is r²SCAN. Every method takes the main one's 0 K lattice. The transport is semiclassical, and the scattering isn't calculated: all states are assumed to have equal times. The mean is a third of the Hall tensor's trace, and is negative for electrons. Our Hall coefficients missed their lab check, which was fixed beforehand for equal paths. In 15 nonmagnetic compounds at room temperature, two of them silicides and none an aluminide, the main method's differed from the measured ones by a median 59%, with one sign wrong, and 5 of 14 elements' signs were wrong too. For equal times the compounds' differed by 57%, with no sign wrong. With the phonons' own scattering they differed by 39%, with no sign wrong, in the 14 that gave a value. Most of the measurements are of films or were read off figures, and three doubtful ones were left out. Other studies of three of our worst misses, which we looked for only afterwards, differ from those used by up to tenfold and lie nearer to ours, so these figures may overstate our errors up to twofold."], "members": [{"member": "SrCu2Si2 (I4/mmm)", "note": "In HSE06 the program warned of a possible lower state, with a gap or unpaired spins, though true metals can get that warning too. None was searched for. In r²SCAN its bands' parts of the mean Hall coefficient for equal paths nearly cancel, so unequal scattering could change even its sign.", "r²SCAN": 0.462, "PBEsol": 0.535, "LAK": 0.409, "HSE06": 0.354, "r²SCAN with spin–orbit coupling": 0.47}, {"member": "SrCu2Ge2 (I4/mmm)", "note": "In HSE06 the program warned of a possible lower state, with a gap or unpaired spins, though true metals can get that warning too. None was searched for. In r²SCAN its bands' parts of the mean Hall coefficient for equal paths nearly cancel, so unequal scattering could change even its sign.", "r²SCAN": 0.901, "PBEsol": 1.02, "LAK": 0.804, "HSE06": 0.725, "r²SCAN with spin–orbit coupling": 0.884}, {"member": "SrCu2As2 (I4/mmm)", "r²SCAN": 5.57, "PBEsol": 4.34, "LAK": 6.05, "HSE06": 8.2, "r²SCAN with spin–orbit coupling": 5.45}], "agreement": {"margin": 0.05, "all methods": {"on_each_member's_sign": {"agree": 3, "disagree": 0}, "on_each_pair's_order": {"agree": 3, "disagree": 0}}, "PBEsol against r²SCAN": {"on_each_member's_sign": {"agree": 3, "disagree": 0}, "on_each_pair's_order": {"agree": 3, "disagree": 0}, "mean_difference": -0.346, "mean_absolute_difference_as_percent_of_the_mean_size": 20.5, "mean_absolute_difference_in_changes_between_members_as_percent_of_their_mean_size": 26.4}, "LAK against r²SCAN": {"on_each_member's_sign": {"agree": 3, "disagree": 0}, "on_each_pair's_order": {"agree": 3, "disagree": 0}, "mean_difference": 0.11, "mean_absolute_difference_as_percent_of_the_mean_size": 9.1, "mean_absolute_difference_in_changes_between_members_as_percent_of_their_mean_size": 11.3}, "HSE06 against r²SCAN": {"on_each_member's_sign": {"agree": 3, "disagree": 0}, "on_each_pair's_order": {"agree": 3, "disagree": 0}, "mean_difference": 0.782, "mean_absolute_difference_as_percent_of_the_mean_size": 42.0, "mean_absolute_difference_in_changes_between_members_as_percent_of_their_mean_size": 54.9}, "r²SCAN with spin–orbit coupling against r²SCAN": {"on_each_member's_sign": {"agree": 3, "disagree": 0}, "on_each_pair's_order": {"agree": 3, "disagree": 0}, "mean_difference": -0.043, "mean_absolute_difference_as_percent_of_the_mean_size": 2.1, "mean_absolute_difference_in_changes_between_members_as_percent_of_their_mean_size": 2.5}}}, {"quantity": "the transverse magnetoresistance at 295 K, in 10 T and for a path of 10 nm, in %", "methods_and_checks": ["Plane-wave PAW DFT, on perfect crystals at zero pressure, some of which may really be disordered, or stable only at another pressure or temperature. The main method is r²SCAN. Every method takes the main one's 0 K lattice. The transport is semiclassical, and the scattering isn't calculated: all states are assumed to have equal paths. It's a mean over three axes at right angles, and has no lab check."], "members": [{"member": "SrCu2Si2 (I4/mmm)", "note": "In HSE06 the program warned of a possible lower state, with a gap or unpaired spins, though true metals can get that warning too. None was searched for.", "r²SCAN": 0.47, "PBEsol": 0.49, "LAK": 0.45, "HSE06": 0.46, "r²SCAN with spin–orbit coupling": 0.46}, {"member": "SrCu2Ge2 (I4/mmm)", "note": "In HSE06 the program warned of a possible lower state, with a gap or unpaired spins, though true metals can get that warning too. None was searched for. In LAK the program warned that the magnetoresistance hadn't converged for some directions of the field.", "r²SCAN": 0.69, "PBEsol": 0.72, "LAK": 0.67, "HSE06": 0.68, "r²SCAN with spin–orbit coupling": 0.66}, {"member": "SrCu2As2 (I4/mmm)", "r²SCAN": 1.0, "PBEsol": 1.6, "LAK": 0.89, "HSE06": 0.8, "r²SCAN with spin–orbit coupling": 0.92}], "agreement": {"margin": 0.01, "all methods": {"on_each_member's_sign": {"agree": 3, "disagree": 0}, "on_each_pair's_order": {"agree": 3, "disagree": 0}}, "PBEsol against r²SCAN": {"on_each_member's_sign": {"agree": 3, "disagree": 0}, "on_each_pair's_order": {"agree": 3, "disagree": 0}, "mean_difference": 0.217, "mean_absolute_difference_as_percent_of_the_mean_size": 30.1, "mean_absolute_difference_in_changes_between_members_as_percent_of_their_mean_size": 109.4}, "LAK against r²SCAN": {"on_each_member's_sign": {"agree": 3, "disagree": 0}, "on_each_pair's_order": {"agree": 3, "disagree": 0}, "mean_difference": -0.05, "mean_absolute_difference_as_percent_of_the_mean_size": 6.9, "mean_absolute_difference_in_changes_between_members_as_percent_of_their_mean_size": 17.0}, "HSE06 against r²SCAN": {"on_each_member's_sign": {"agree": 3, "disagree": 0}, "on_each_pair's_order": {"agree": 3, "disagree": 0}, "mean_difference": -0.0733, "mean_absolute_difference_as_percent_of_the_mean_size": 10.2, "mean_absolute_difference_in_changes_between_members_as_percent_of_their_mean_size": 35.8}, "r²SCAN with spin–orbit coupling against r²SCAN": {"on_each_member's_sign": {"agree": 3, "disagree": 0}, "on_each_pair's_order": {"agree": 3, "disagree": 0}, "mean_difference": -0.04, "mean_absolute_difference_as_percent_of_the_mean_size": 5.6, "mean_absolute_difference_in_changes_between_members_as_percent_of_their_mean_size": 13.2}}}]}